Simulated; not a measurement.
{"series": "Ions by the loss of CO from RuIₙ(CO)3, in the gas", "what_changes": "the number of I ligands, n", "about": "These values are gathered from the members' own records, and the series may have further members that aren't given here. A pair of members is compared in the methods that have both. The methods disagree on it if two put it in opposite orders, each by more than any stated margin, and it's otherwise too close to tell if one is within that margin. Signs are counted likewise. A percentage is null where the mean size is within the margin. Agreement between methods doesn't show that they're right.", "quantities": [{"quantity": "the threshold at 0 K of dissociative ionisation, in eV", "methods_and_checks": ["A threshold is the least energy that an electron has to bring for the parts at rest, with no barrier or resonance calculated, and a negative one means that the step gives out energy. Single points in PySCF, in a triple-zeta basis with diffuse functions (quadruple zeta for CCSD(T)), on ωB97X-D3(BJ) structures, with a shared spin–orbit shift and, unless the value is vertical, zero-point energy. A member may never have been made. Each ion has the lowest form that any start reached. Other isomers weren't searched for, and may lie lower. The check that follows covers only the members that are marked as within it. On 16 measured thresholds of dissociative ionisation (of halomethanes, three hydrides and three carbonyls), ωB97M-V is off by a mean of 0.25 eV (2.1%), which passes the limit of 3% that was set beforehand, as do its trends."], "members": [{"member": "e⁻ + Ru(CO)3 → Ru(CO)2⁺ + CO + 2 e⁻", "note": "ωB97M-V is 0.46 eV from CCSD(T) for this value, so the main value is unsure. CCSD(T) is unsure, since its triples move it by 0.61 eV for this value.", "ωB97M-V": 8.74, "PBE0-D3(BJ)": 9.23, "r²SCAN-D4": 9.51, "B2GP-PLYP-D3(BJ)": 9.56, "CCSD(T)": 9.2}, {"member": "e⁻ + RuI(CO)3 → RuI(CO)2⁺ + CO + 2 e⁻", "ωB97M-V": 9.64, "PBE0-D3(BJ)": 9.84, "r²SCAN-D4": 9.84, "B2GP-PLYP-D3(BJ)": 9.72, "CCSD(T)": 9.59}, {"member": "e⁻ + RuI2(CO)3 → RuI2(CO)2⁺ + CO + 2 e⁻", "ωB97M-V": 9.8, "PBE0-D3(BJ)": 9.73, "r²SCAN-D4": 9.64, "B2GP-PLYP-D3(BJ)": 9.67}], "agreement": {"margin": 0.05, "all methods": {"on_each_member's_sign": {"agree": 3, "disagree": 0}, "on_each_pair's_order": {"agree": 2, "disagree": 1}}, "PBE0-D3(BJ) against ωB97M-V": {"on_each_member's_sign": {"agree": 3, "disagree": 0}, "on_each_pair's_order": {"agree": 2, "disagree": 1}, "mean_difference": 0.207, "mean_absolute_difference_as_percent_of_the_mean_size": 2.7, "mean_absolute_difference_in_changes_between_members_as_percent_of_their_mean_size": 52.8}, "r²SCAN-D4 against ωB97M-V": {"on_each_member's_sign": {"agree": 3, "disagree": 0}, "on_each_pair's_order": {"agree": 2, "disagree": 1}, "mean_difference": 0.27, "mean_absolute_difference_as_percent_of_the_mean_size": 4.0, "mean_absolute_difference_in_changes_between_members_as_percent_of_their_mean_size": 87.7}, "B2GP-PLYP-D3(BJ) against ωB97M-V": {"on_each_member's_sign": {"agree": 3, "disagree": 0}, "on_each_pair's_order": {"agree": 2, "disagree": 0, "too_close_to_tell": 1}, "mean_difference": 0.257, "mean_absolute_difference_as_percent_of_the_mean_size": 3.7, "mean_absolute_difference_in_changes_between_members_as_percent_of_their_mean_size": 89.6}, "CCSD(T) against ωB97M-V": {"on_each_member's_sign": {"agree": 2, "disagree": 0}, "on_each_pair's_order": {"agree": 1, "disagree": 0}, "mean_difference": 0.205, "mean_absolute_difference_as_percent_of_the_mean_size": 2.8, "mean_absolute_difference_in_changes_between_members_as_percent_of_their_mean_size": 56.7}}}, {"quantity": "the threshold at 0 K of dissociative attachment, with the electron on what remains, in eV", "methods_and_checks": ["A threshold is the least energy that an electron has to bring for the parts at rest, with no barrier or resonance calculated, and a negative one means that the step gives out energy. Single points in PySCF, in a triple-zeta basis with diffuse functions (quadruple zeta for CCSD(T)), on ωB97X-D3(BJ) structures, with a shared spin–orbit shift and, unless the value is vertical, zero-point energy. A member may never have been made. Each ion has the lowest form that any start reached. Other isomers weren't searched for, and may lie lower. Thresholds of attachment aren't checked against measurements."], "members": [{"member": "e⁻ + Ru(CO)3 → Ru(CO)2⁻ + CO", "ωB97M-V": 0.35, "PBE0-D3(BJ)": 0.42, "r²SCAN-D4": 0.41, "B2GP-PLYP-D3(BJ)": 0.36, "CCSD(T)": 0.25}, {"member": "e⁻ + RuI(CO)3 → RuI(CO)2⁻ + CO", "note": "ωB97M-V is 0.39 eV from CCSD(T) for this value, so the main value is unsure.", "ωB97M-V": -1.31, "PBE0-D3(BJ)": -1.23, "r²SCAN-D4": -1.33, "B2GP-PLYP-D3(BJ)": -1.78, "CCSD(T)": -1.69}, {"member": "e⁻ + RuI2(CO)3 → RuI2(CO)2⁻ + CO", "ωB97M-V": -2.0, "PBE0-D3(BJ)": -1.78, "r²SCAN-D4": -1.74, "B2GP-PLYP-D3(BJ)": -1.79}], "agreement": {"margin": 0.05, "all methods": {"on_each_member's_sign": {"agree": 3, "disagree": 0}, "on_each_pair's_order": {"agree": 2, "disagree": 0, "too_close_to_tell": 1}}, "PBE0-D3(BJ) against ωB97M-V": {"on_each_member's_sign": {"agree": 3, "disagree": 0}, "on_each_pair's_order": {"agree": 3, "disagree": 0}, "mean_difference": 0.123, "mean_absolute_difference_as_percent_of_the_mean_size": 10.1, "mean_absolute_difference_in_changes_between_members_as_percent_of_their_mean_size": 6.4}, "r²SCAN-D4 against ωB97M-V": {"on_each_member's_sign": {"agree": 3, "disagree": 0}, "on_each_pair's_order": {"agree": 3, "disagree": 0}, "mean_difference": 0.1, "mean_absolute_difference_as_percent_of_the_mean_size": 9.3, "mean_absolute_difference_in_changes_between_members_as_percent_of_their_mean_size": 11.9}, "B2GP-PLYP-D3(BJ) against ωB97M-V": {"on_each_member's_sign": {"agree": 3, "disagree": 0}, "on_each_pair's_order": {"agree": 2, "disagree": 0, "too_close_to_tell": 1}, "mean_difference": -0.0833, "mean_absolute_difference_as_percent_of_the_mean_size": 18.9, "mean_absolute_difference_in_changes_between_members_as_percent_of_their_mean_size": 28.9}, "CCSD(T) against ωB97M-V": {"on_each_member's_sign": {"agree": 2, "disagree": 0}, "on_each_pair's_order": {"agree": 1, "disagree": 0}, "mean_difference": -0.24, "mean_absolute_difference_as_percent_of_the_mean_size": 28.9, "mean_absolute_difference_in_changes_between_members_as_percent_of_their_mean_size": 16.9}}}]}